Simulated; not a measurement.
{"formula": "Tl4PuO5", "space_group": "I4/m", "property": "electric field gradients and quadrupole couplings", "method": {"name": "r²SCAN+U (U = 1 eV on Pu)", "program": "dft", "known_error": "In our tests on 74 crystals, none a known magnet or with a U, 83 quadrupole couplings lay typically 10% from the measured ones, but small ones can be far off, and in four salts with nearly degenerate d orbitals Fe's Mössbauer splittings were mostly 1.6 to 3 times too large."}, "notes": ["The gradients are for atoms at rest. Vzz is the tensor's principal value of largest size. A coupling is the size of eQVzz/h, for the isotope's tabulated quadrupole moment Q (Stone, IAEA, INDC(NDS)-0833, 2021). A site's number counts its element's sites in the structure's order.", "Spin–orbit coupling is left out, which can move the gradients at and beside Tl and Pu. In our tests it moved some heavy elements' by next to nothing, and Bi's in Bi₂Se₃ by over half.", "We haven't compared a gradient at Tl with measurement, so the known error doesn't cover it.", "The remaining notes are on the crystal's structure and ground state.", "r²SCAN+U can choose the wrong magnetic order, or give one to a crystal that really has none."], "caution": "The crystal's structure or ground state is in some doubt; see the notes after the results.", "values": {"sites": {"Tl": {"Vzz_1e21_V_per_m2": 5.15, "asymmetry": 0.31}, "Pu": {"Vzz_1e21_V_per_m2": null}, "O1": {"Vzz_1e21_V_per_m2": -2.07, "asymmetry": 0.56, "Vzz_axis": "at right angles to c", "isotope": "17O", "quadrupole_coupling_size_MHz": 1.28, "highest_NQR_line_MHz": 0.364}, "O2": {"Vzz_1e21_V_per_m2": -4.59, "asymmetry": 0.78, "Vzz_axis": "at right angles to c", "isotope": "17O", "quadrupole_coupling_size_MHz": 2.84, "highest_NQR_line_MHz": 0.778}}}, "structure": {"cell": {"a": 9.263, "c": 4.486}, "sites": [["Tl", "8h", 0.2018, 0.4168, 0], ["Pu", "2a", 0, 0, 0], ["O", "2b", 0, 0, 0.5], ["O", "8h", 0.1443, 0.8379, 0]], "relaxed_in": "r²SCAN+U (U = 1 eV on Pu)", "starting_structure": "a calculated one from the Alexandria database"}, "ground_state": {"method": "r²SCAN+U", "program": "dft", "energy_above_hull_meV_per_atom": 91, "magnetic_order": "antiferromagnetic"}, "notes_on_the_results": {"notes": ["In 10²¹ V/m², Vzz comes out as +12.3 (asymmetry 0.02) at Pu. That isn't given as a value, since the f shell may be partly filled, and this calculation can't be relied on for which of its orbitals are filled.", "By Löwdin's projections, O1's p orbital along the axis of Vzz holds 1.65 electrons, and the two across it 1.58 each on average; O2's p orbital along the axis of Vzz holds 1.66 electrons, and the two across it 1.53 each on average. These counts move charge from anions to cations, so they compare only between sites with like neighbours, and to about 0.03 electron. In our tests an imbalance of under 0.2 electron followed the gradient poorly.", "The gradients are those of the magnetic state, whose order, uneven filling of the orbitals or slight distortion can give a site a gradient or an asymmetry that the structure's symmetry forbids. Where it makes a site's atoms differ, the largest is given. Vzz runs from −4.59 to −4.23 at O2 and from +3.54 to +5.15 at Tl. An NQR line leaves out the hyperfine field of that order, which would split it.", "The remaining notes are on the crystal's structure and ground state.", "The ground state's moments on plutonium are the spins alone, without the orbital moments that spin–orbit coupling brings. The real moments on plutonium, and their order, may be quite different, or they may vanish.", "An order of the f orbitals strains the crystal by up to 0.4% and shifts atoms by up to 0.01 Å, which is averaged out in the structure that is given.", "The electrons with a U may settle in several states, and this is the lowest that a search found in this cell."]}, "run_times": {"this_property": ["r²SCAN+U single point with electric field gradients (20 atoms, 96 k-points, spin-polarised): 73 s on 16 vCPUs (Intel Xeon).", "r²SCAN+U single point (20 atoms, 96 k-points, spin-polarised): 81 s on 16 vCPUs (Intel Xeon).", "Together these used 41 vCPU-minutes."]}}